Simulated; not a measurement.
{"formula": "MnSnF4", "space_group": "P-1", "property": "altermagnetism and spin splitting", "method": {"name": "r²SCAN+U (U = 1.7 eV on Mn)", "program": "dft", "known_error": "Its classing of a given order agreed with a second analysis for all 137 antiferromagnets in our tests, so it is as sure as the calculated order and structure."}, "notes": ["The values leave out spin–orbit coupling.", "The remaining notes are on the crystal's structure and ground state.", "In our tests on five chlorides and bromides, the gap in r²SCAN with a U was up to 1.5 eV too narrow. We have tested no fluoride, whose gap may be several eV too narrow.", "r²SCAN+U can choose the wrong magnetic order, or give one to a crystal that really has none."], "values": {"is_altermagnet": false, "largest_spin_moment_within_a_sphere_μB": 4.25}, "structure": {"cell": {"a": 5.192, "b": 5.552, "c": 6.847, "alpha": 71.22, "beta": 70.49, "gamma": 89.35}, "sites": [["Mn", "1a", 0, 0, 0], ["Mn", "1e", 0.5, 0.5, 0], ["Sn", "2i", 0.2253, 0.7336, 0.5615], ["F", "2i", 0.0246, 0.9883, 0.3095], ["F", "2i", 0.173, 0.4597, 0.3108], ["F", "2i", 0.2303, 0.3664, 0.8691], ["F", "2i", 0.3569, 0.8411, 0.8656]], "relaxed_in": "r²SCAN+U (U = 1.7 eV on Mn)", "starting_structure": "a calculated one from the Alexandria database"}, "ground_state": {"method": "r²SCAN+U", "program": "dft", "energy_above_hull_meV_per_atom": 16, "magnetic_order": "antiferromagnetic"}, "notes_on_the_results": {"notes": ["In the calculated order, spins are opposed in all of the Mn1–Mn2 pairs at 3.78 Å and in all at 3.82 Å. An element's sites are numbered as they come in the structure. The real crystal's pattern can be another.", "It isn't an altermagnet, since a translation takes one spin's atoms to the other's, which makes the two spins' bands the same at every k-point. None of the orders that were searched is one."]}}